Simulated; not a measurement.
{"formula": "Ti3Si4", "space_group": "Cmcm", "property": "orbital make-up of the electronic states", "method": {"name": "r²SCAN, with Löwdin's projections of the states", "program": "our DFT code", "known_error": "In our tests on 61 crystals, our DFT code and VASP agreed within 0.05 eV on a centre and 1 point on a share nine times in ten, but another choice of orbitals often changes a share by 10 to 60% of itself, and typically moves a centre by 0.1 eV, or by 0.3 for an early metal's d and 0.7 for a metal's p."}, "notes": ["Our DFT code projects the states on free atoms' orbitals, made orthogonal by Löwdin's method, and our own script averages over energy, so counts and shares are approximate.", "A shell's centre is the mean energy of the middle 80% of its filled states, over all its element's atoms, and its marks are the means around their 10% and 90% points. Its count includes its share of the bonds, so a formally empty shell has one too.", "Energies are from the Fermi level, and states are counted down to −17 eV. A shell may have gaps between its marks, so its centre is a mean and needn't be a level. Weight in a distant band can pull a mark far out, and the centre too.", "Densities of states are of both spins, and are converged to about 5%, except beside narrow peaks and in dips. Those at the Fermi level are averaged over about 0.1 eV, so beside a steep edge they take in its tail.", "The rest of the states lies in shells that aren't named, such as most elements' outer s, or in no orbital, as between the atoms. Most metals' empty p shells aren't projected on, so their neighbours' counts and shares take in part of that weight."], "values": {"filled_shells": {"Ti 3d": {"electrons_per_atom": 3.1, "centre_eV": -2.18, "lower_mark_eV": -6.0, "upper_mark_eV": -0.4}, "Si 3p": {"electrons_per_atom": 3.0, "centre_eV": -4.42, "lower_mark_eV": -9.1, "upper_mark_eV": -1.8}}, "states_at_the_fermi_level_per_eV_per_atom": 0.48, "mean_states_per_eV_per_atom_in_ranges_from_the_fermi_level": {"−1.5 to 0 eV": 0.42, "−0.3 to 0 eV": 0.48, "0 to 0.3 eV": 0.5, "0 to 1.5 eV": 0.72}, "shares_at_the_fermi_level_percent": {"Ti 3d": 82, "Si 3p": 10, "the rest": 8}, "states_at_the_fermi_level_per_eV_per_atom_of_its_element": {"Ti 3d": 0.91, "Si 3p": 0.088}}, "structure": {"cell": {"a": 3.497, "b": 9.249, "c": 12.663}, "sites": [["Ti", "4c", 0, 0.0531, 0.25], ["Ti", "8f", 0, 0.33, 0.0966], ["Si", "4a", 0, 0, 0], ["Si", "4c", 0, 0.779, 0.25], ["Si", "8f", 0, 0.3827, 0.6071]], "relaxed_in": "r²SCAN", "starting_structure": "a calculated one from the Alexandria database"}, "ground_state": {"method": "r²SCAN", "program": "our DFT code", "energy_above_hull_meV_per_atom": 105, "magnetic_order": "none"}, "notes_on_the_results": {"notes": ["Within 1.5 eV of the Fermi level the density of states, per eV and atom and averaged over about 0.1 eV, is highest (0.94) at +1.20 eV. Within 1.5 eV of the Fermi level it is lowest (0.32) at −0.95 eV."]}, "run_times": {"this_property": ["Our DFT code, r²SCAN single point with density of states (14 atoms, 363 k-points, 2,400-point k-mesh for the density of states): 40 s on 16 vCPUs (AMD EPYC)."]}}